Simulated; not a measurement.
{"formula": "Zr2NiPt", "space_group": "P2_1/m", "property": "optical response and colour of a metal", "method": {"name": "r²SCAN", "program": "dft", "known_error": "In our tests on 21 metals, its reflectance near 633 nm missed the measured one by 4 percentage points in the median, but by 19 to 28 in copper, TiN and AuAl₂, and in an earlier test by 38 in VN."}, "notes": ["The spectrum is that of independent particles, without local fields or spin–orbit coupling. The free electrons' damping isn't calculated, but taken as 0.1 eV. The transitions between bands are smeared by 0.1 eV, and their lifetimes, which would smooth peaks and dips, are left out.", "A reflectance is a flat surface's at normal incidence, and the colour is that of its mirror reflection in daylight. They and ε are means over polarisations. The film is free-standing and has that mean ε, and the sunlight is AM1.5G. The sphere is far smaller than the wavelength, and a value for a range is a mean over photon energy.", "The lowest plasmon is taken as the first energy at which ε₁ rises through zero with an ε₂ under 2, or under 5 if that zero is sharp. The strongest peak of energy loss can lie far higher. Over 8 eV ε₁ often grazes zero, so the plasmon can be many eV wide, and another zero could have counted. Its energy hasn't been tested against measurement."], "structure": {"cell": {"a": 5.394, "b": 4.161, "c": 6.737, "beta": 108.49}, "sites": [["Zr", "2e", 0.214, 0.25, 0.433], ["Zr", "2e", 0.223, 0.25, 0.9261], ["Ni", "2e", 0.6797, 0.25, 0.2977], ["Pt", "2e", 0.6712, 0.25, 0.7907]], "relaxed_in": "r²SCAN", "starting_structure": "a calculated one from the Alexandria database"}, "values": {"unscreened_plasma_energy_of_free_electrons_eV": 3.52, "least_unscreened_plasma_energy_over_polarisations_eV": 3.21, "polarisation_of_plasmon_and_onset": "in the direction in which the crystal conducts best", "lowest_plasmon_eV": 14.72, "interband_onset_eV": null, "reflectance_percent": {"450 nm": 50, "550 nm": 52, "633 nm": 53, "650 nm": 53}, "permittivity_at_633_nm": {"ε1": 0.42, "ε2": 19}, "interband_ε2": {"0.5 eV": 67, "0.75 eV": 57, "1 eV": 41, "1.25 eV": 34, "1.5 eV": 25, "2 eV": 19, "3 eV": 15, "5 eV": 11}, "colour_CIELAB": {"L*": 77, "a*": 0, "b*": 3, "C*": 3}, "sunlight_absorbed_by_an_opaque_piece_percent": 42, "daylight_through_a_10_nm_film_percent": 24, "width_of_hyperbolic_range_eV": 0.0, "absorption_of_a_small_sphere_in_water_um2_per_um3": {"400 to 700 nm": 14, "700 to 1350 nm": 5.2}, "mean_interband_ε2_from_800_to_2500_nm": 44}, "ground_state": {"method": "r²SCAN", "program": "dft", "energy_above_hull_meV_per_atom": 2, "magnetic_order": "none"}, "notes_on_the_results": {"notes": ["The free electrons' plasma energy is 3.52 eV (4.0 along c, 3.3 perpendicular to the bc plane and 3.2 along b). The plasmon is given for light polarised in the direction in which the crystal conducts best. That polarisation's ε₁ first rises through zero at 4.11 eV, but with an ε₂ of 11 that is too damped to count as a plasmon. The lowest zero that is sharp, or has little loss, is the plasmon at 14.72 eV.", "For light polarised in the direction in which the crystal conducts best, the ε₂ of the transitions between bands is already over 1 at 0.3 eV, the lowest energy that is looked at, so no onset is given. A clear window, in which it stays under 1 just above the plasmon, is looked for only where the plasmon lies under 5 eV.", "At 633 nm, by axis, ε is −7.7 + 21i along c, 3.4 + 17i perpendicular to the bc plane and 5.5 + 19i along b. Depending on the polarisation, the reflectance runs from 48 to 62%, a contrast of 14 points.", "The absorption of a small sphere of it in water has no strong, clear peak between 0.5 and 5 eV, but rises to 48 μm² per μm³ by 5 eV. The sphere's plasmon needs ε₁ near −3.5 and a small ε₂.", "From 1.57 eV to 4.70 eV, ε₁ is negative for one polarisation and positive for another, and that is the widest of several such stretches. But to count as hyperbolic it has to be larger in size than ε₂ in both, and no such range is 0.05 eV wide. Within that stretch it comes nearest at 2.00 eV, where ε is −6.9 + 20i along c and 5.9 + 19i along b."]}, "run_times": {"this_property": ["r²SCAN single point with independent-particle optics (8 atoms, 420 k-points, 210-point k-mesh for the optics, 144 bands, k·p interpolation between the k-points): 1.9 min on 4 vCPUs (AMD EPYC)."]}}